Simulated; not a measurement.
{"formula": "AuInGeS3", "space_group": "Cmcm", "property": "electric field gradients and quadrupole couplings", "method": {"name": "r²SCAN", "program": "dft", "known_error": "These runs use's own PAW data, which differ from the ground state's."}, "notes": ["The gradients are for atoms at rest. Vzz is the tensor's principal value of largest size. A coupling is the size of eQVzz/h, for the isotope's tabulated quadrupole moment Q (Stone, IAEA, INDC(NDS)-0833, 2021). A site's number counts its element's sites in the structure's order.", "Spin–orbit coupling is left out, which can move the gradients at and beside Au and In. In our tests it moved some heavy elements' by next to nothing, and Bi's in Bi₂Se₃ by over half."], "caution": "Some of these results are doubtful; see the notes after them.", "structure": {"cell": {"a": 3.762, "b": 13.667, "c": 10.082}, "sites": [["Au", "4c", 0, 0.3369, 0.25], ["In", "4a", 0, 0, 0], ["Ge", "4c", 0, 0.6808, 0.25], ["S", "4c", 0, 0.0597, 0.25], ["S", "8f", 0, 0.3684, 0.0223]], "relaxed_in": "r²SCAN", "starting_structure": "a calculated one from the Open Quantum Materials Database"}, "values": {"sites": {"Au": {"Vzz_1e21_V_per_m2": -43.0, "asymmetry": 0.11, "Vzz_axis": "along c (towards a neighbouring S)", "isotope": "197Au", "quadrupole_coupling_size_MHz": 569, "highest_NQR_line_MHz": 285}, "In": {"Vzz_1e21_V_per_m2": 9.17, "asymmetry": 0.06, "isotope": "115In", "quadrupole_coupling_size_MHz": 171, "highest_NQR_line_MHz": 28.5}, "Ge": {"Vzz_1e21_V_per_m2": 10.8, "asymmetry": 0.44, "isotope": "73Ge", "quadrupole_coupling_size_MHz": 51.2, "highest_NQR_line_MHz": 8.4}, "S1": {"Vzz_1e21_V_per_m2": 3.1, "asymmetry": 0.85, "isotope": "33S", "quadrupole_coupling_size_MHz": 5.21, "highest_NQR_line_MHz": 2.9}, "S2": {"Vzz_1e21_V_per_m2": 6.48, "asymmetry": 0.03, "isotope": "33S", "quadrupole_coupling_size_MHz": 10.9, "highest_NQR_line_MHz": 5.43}}}, "ground_state": {"method": "r²SCAN", "program": "dft", "energy_above_hull_meV_per_atom": 81, "magnetic_order": "none"}, "notes_on_the_results": {"notes": ["By Löwdin's projections in the DFT code, Au's d orbitals hold 9.62 electrons, and dxy + dx²−y² − (dxz + dyz)/2 − dz² is +0.20, with z along the axis of Vzz. These counts move charge from anions to cations, so they compare only between sites with like neighbours, and to about 0.03 electron. A positive imbalance makes Vzz more positive, but uneven p orbitals, which aren't counted, often outweigh it.", "The gradient at Au is less sure than the known error says. Those of linear gold(I) were 11 to 38% too small, and those of square-planar gold(III) up to 1.9 mm/s off, most of all where the measured one is near zero.", "Where the asymmetry is near 1, Vzz's sign and axis say little.", "The remaining notes are on the crystal's structure and ground state.", "At its size, the gap in r²SCAN is typically 20 to 40% too narrow, by our tests, and can be under half the real one."]}, "run_times": {"this_property": ["r²SCAN single point with electric field gradients (12 atoms, 160 k-points): 19 s on 4 vCPUs (Intel Xeon).", "r²SCAN single point (12 atoms, 160 k-points): 25 s on 4 vCPUs (AMD EPYC).", "Together these used 2.9 vCPU-minutes."]}}